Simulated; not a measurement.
{"formula": "YNi9Si3", "space_group": "C2/m", "property": "Bader charges", "method": {"name": "r²SCAN, with Bader's analysis of the density", "program": "our DFT code", "known_error": "In our tests on over 100 crystals, our DFT code's and VASP's mean charges of an element differed by 0.01 e in the median, and by about 0.3 e at most, in perchlorates, where our DFT code's match a calculation with all the electrons."}, "notes": ["Sites are numbered by element in the order of the structure's list, and are given only where an element's atoms differ by 0.05 e or more.", "A Bader charge is not an oxidation state: in a salt it's usually smaller, and in an alloy it also counts how the atoms share the space.", "Our own script averages the atoms' charges, and gives any maximum of the density on a bond between two like atoms of a non-metal or metalloid to those atoms.", "Electrons between the atoms, as in an electride, count as an atom's unless the density has a maximum there."], "values": {"mean_charges_e": {"Y": 1.74, "Ni": -0.27, "Si": 0.23}, "charges_of_unlike_sites_e": {"Ni1": -0.31, "Ni2": -0.38, "Ni3": -0.15}, "mean_basin_volumes_Å3": {"Y": 13.1, "Ni": 11.8, "Si": 11.3}}, "structure": {"cell": {"a": 4.738, "b": 11.478, "c": 6.037, "beta": 111.21}, "sites": [["Y", "2a", 0, 0, 0], ["Ni", "2c", 0, 0, 0.5], ["Ni", "8j", 0.1029, 0.386, 0.2244], ["Ni", "8j", 0.1582, 0.1775, 0.344], ["Si", "2d", 0, 0.5, 0.5], ["Si", "4e", 0.25, 0.25, 0]], "relaxed_in": "r²SCAN", "starting_structure": "a calculated one from the Alexandria database"}, "ground_state": {"method": "r²SCAN", "program": "our DFT code", "energy_above_hull_meV_per_atom": 62, "magnetic_order": "none"}, "run_times": {"this_property": ["Our DFT code, r²SCAN single point with Bader charges (13 atoms, 640 k-points): 38 s on 16 vCPUs (AMD EPYC)."]}}